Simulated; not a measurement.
{"formula": "Cs2RbPu3F12", "space_group": "R-3m", "property": "relaxed structure and formation energy", "method": {"name": "r²SCAN", "program": "dft", "known_error": "On compounds of Pa to Cm in our tests, with or without rVV10, it missed over 50 measured formation enthalpies by 0.07 to 0.08 eV per atom and 147 volumes by 2.2% on average."}, "notes": ["A learned potential took the relaxation's first steps, and DFT finished it. No distortion of lower symmetry was looked for, except any that an order of spins or orbitals brings, so the crystal may be unstable against one.", "The values with spin–orbit coupling rest on a further run, with no atom moved and the spins started along c. All the others leave it out. With Pa to Cm we haven't tested the coupling's effect on the formation energy against measurement, and it can differ much between functionals and between programs.", "The hull is built from a list of measured and predicted phases of these elements, in the same method. Most of those were relaxed by a learned potential and then loosely by DFT, which in a few left the potential's cell as it was.", "In our tests the cohesive energies of Th to Cm missed by up to 1 eV per atom.", "The density takes Pu's mass number as 244.", "A label such as F1 counts that element's sites, in the structure's order.", "The formation energy is relative to bcc Cs, bcc Rb, distorted δ-Pu (not its usual form, antiferromagnetic in r²SCAN, unlike the real metal) and F₂ molecules.", "Our list of phases has no other structure of this formula, so none was compared.", "A partly filled 5f shell has several states in r²SCAN, and a calculation can end in one that is up to 0.1 eV per atom above the lowest, with another gap and another ranking of the magnetic orders.", "The moments on plutonium are the spins alone, without the orbital moment, which opposes the spin and is usually as large or larger. The real moments on plutonium, and their order, may be quite different, or they may vanish. With five 5f electrons plutonium's real moment is about 1 μB at most, and with six it is zero, so a larger spin here doesn't mean a larger real moment.", "Plutonium has no stable isotope, so this crystal is radioactive.", "With spin–orbit coupling a gap in r²SCAN is usually too narrow, so it needn't be nearer the real one than the gap without.", "r²SCAN can choose the wrong magnetic order, or give one to a crystal that really has none."], "caution": "Some of these results are doubtful; see the notes after them.", "values": {"formation_energy_eV_per_atom": -3.647, "energy_above_hull_meV_per_atom": 130, "cohesive_energy_eV_per_atom": 4.89, "band_gap_eV": 0.94, "gap_is_direct": false, "least_direct_gap_eV": 0.96, "density_g_per_cm3": 5.03, "volume_Å3_per_atom": 24.04, "magnetic_order": "ferromagnetic", "kind_of_order_is_decided_in_this_method": false, "net_moment_μB_per_formula_unit": 15.0, "formation_energy_with_spin_orbit_eV_per_atom": -3.621, "band_gap_with_spin_orbit_eV": 0.73, "dimensions_of_bonding": 3, "is_polar": false, "nearest_neighbours_Å": {"Pu–F": 2.21, "Cs–F": 2.86, "Rb–F": 3.08}, "neighbours": {"Cs": "6 F (3 at 2.86 and 3 at 3.77 Å) [9 more F at 4.40 to 4.42 Å]", "Rb": "12 F (6 at 3.08 and 6 at 3.27 Å) [distorted RbF₁₂ icosahedron]", "Pu": "6 F (2 at 2.21 and 4 at 2.32 Å) [PuF₆ octahedron, angles 83 to 97°]", "F1": "2 Pu at 2.32 Å (141° apart), 1 Rb at 3.27 Å and 1 Cs at 3.77 Å", "F2": "1 Pu at 2.21 Å, 1 Cs at 2.86 Å and 1 Rb at 3.08 Å"}, "lowest_mixture_of_other_formulas": [{"formula": "Cs2PuF5", "space_group": "Pnma", "share_of_atoms": 0.444, "formation_energy_eV_per_atom": -3.565, "structure_is_from": "Alexandria"}, {"formula": "RbPuF4", "space_group": "Pnma", "share_of_atoms": 0.333, "formation_energy_eV_per_atom": -3.783, "structure_is_by_analogy": true}, {"formula": "PuF3", "space_group": "P6_3cm", "share_of_atoms": 0.222, "formation_energy_eV_per_atom": -4.194, "structure_is_by_analogy": true}], "energy_above_that_mixture_meV_per_atom": 130}, "structure": {"cell": {"a": 8.757, "c": 19.549}, "sites": [["Cs", "6c", 0, 0, 0.3736], ["Rb", "3a", 0, 0, 0], ["Pu", "9d", 0.5, 0, 0.5], ["F", "18h", 0.12, 0.88, 0.1392], ["F", "18h", 0.143, 0.857, 0.7218]], "relaxed_in": "r²SCAN", "before_relaxation": {"source": "a calculated one from the Alexandria database", "space_group": "R-3m", "cell": {"a": 8.865, "c": 19.795}, "sites": [["Cs", "6c", 0, 0, 0.3699], ["Rb", "3a", 0, 0, 0], ["Pu", "9d", 0.5, 0, 0.5], ["F", "18h", 0.1227, 0.8773, 0.1495], ["F", "18h", 0.1479, 0.8521, 0.7222]]}}, "notes_on_the_results": {"notes": ["Through its 6 F, Pu shares corners with 4 Pu (Pu–F–Pu 141°). That count leaves out Cs and Rb.", "The magnetic order is undecided, since the lowest states are too close to rank with confidence.", "The band gap is indirect, from the zone-boundary point k = (0, 0, 1.5) to a point near k = (0.33, 0.33, 0). Both edges of the gap belong to the majority spin. The least direct gap within one spin lies at a point near k = (0.32, 0.32, 0). r²SCAN puts the filled 5f levels of plutonium too high and the empty ones too low, so the real gap may be much wider than r²SCAN's, as it was by 1.5 to 2 eV in our tests of three dioxides. Here k is in the reciprocal axes of the conventional cell."]}, "run_times": {"relaxation_and_ground_state": ["The learned potential PET-OMat, first guess at the structure, which DFT may not use (18 atoms): 16 s on 4 vCPUs (Intel Xeon).", "r²SCAN single point, 3 runs (18 atoms, spin-polarised): from 58 s (50 k-points, light settings) to 71 s (4×4×4 k-mesh, light settings) on 4 vCPUs (Intel Xeon), summing to 3.3 min.", "r²SCAN single point, 7 runs (spin-polarised): from 20 s (36 atoms, 25 k-points, light settings) to 3.3 min (36 atoms, 32 k-points, light settings) on 16 vCPUs (Intel Xeon), summing to 7.1 min.", "r²SCAN relaxation (18 atoms, 50 k-points, spin-polarised, 10 steps): 2.0 min on 16 vCPUs (Intel Xeon).", "r²SCAN single point with band energies, 3 runs (18 atoms, spin-polarised): from 13 s (3×3×3 k-mesh, bands at 15 k-points) to 58 s (98 k-points, bands at 62 k-points) on 16 vCPUs, summing to 1.9 min.", "r²SCAN+SOC single point with band energies, 2 runs (18 atoms, 3×3×3 k-mesh): 2.3 min (bands at 15 k-points) and 10 min (with a search for the band edges over many further k-points) on 16 vCPUs (Intel Xeon).", "Together these used 6.6 vCPU-hours."]}}